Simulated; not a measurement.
{"formula": "La9Sb16Br3", "space_group": "P6_3/m", "property": "spin–orbit splittings at the band edges", "method": {"name": "r²SCAN with spin–orbit coupling", "program": "dft", "known_error": "In our tests on 11 semiconductors with no atom heavier than tellurium, r²SCAN's split-off energies were typically 5% under the measured ones (in Carrier and Wei, arXiv:cond-mat/0403409), while its gaps are usually too narrow, and its spin splittings have had only one test against measurement (Sakano et al., arXiv:1205.3005)."}, "notes": ["The bands, and so the gap, were made self-consistent with spin–orbit coupling, with no atom moved.", "The crystal has an inversion, which with time reversal keeps every level twofold, so no band's spins are split.", "Coordinates of k are in the reciprocal axes of the conventional cell."], "caution": "The crystal's structure or ground state is in some doubt; see the notes after the results.", "structure": {"cell": {"a": 21.373, "c": 4.32}, "sites": [["La", "6h", 0.0068, 0.4006, 0.25], ["La", "6h", 0.0936, 0.2449, 0.25], ["La", "6h", 0.5416, 0.2328, 0.25], ["Sb", "2c", "1/3", "2/3", 0.25], ["Sb", "6h", 0.0119, 0.7263, 0.25], ["Sb", "6h", 0.1034, 0.5865, 0.25], ["Sb", "6h", 0.1775, 0.4278, 0.25], ["Sb", "6h", 0.357, 0.1319, 0.25], ["Sb", "6h", 0.5083, 0.3711, 0.25], ["Br", "6h", 0.1478, 0.0504, 0.25]], "relaxed_in": "r²SCAN+rVV10", "starting_structure": "a measured one from the Crystallography Open Database"}, "values": {"r²SCAN_gap_without_the_coupling_eV": 0.25, "r²SCAN_gap_with_the_coupling_eV": 0.21, "valence_top_at": "near k = (0.33, 0, 0)", "conduction_bottom_at": "Γ", "valence_spin_splitting_meV": 0, "valence_spin_splitting_coefficient_α_eV_Å": 0, "conduction_spin_splitting_meV": 0, "conduction_spin_splitting_coefficient_α_eV_Å": 0}, "ground_state": {"method": "r²SCAN+rVV10", "program": "dft", "energy_above_hull_meV_per_atom": 0, "magnetic_order": "none"}, "notes_on_the_results": {"notes": ["Without the coupling, neither edge is a threefold level that lies clear of the other bands, so no split-off energy is given.", "The remaining notes are on the crystal's structure and ground state.", "The ground state's band edges weren't searched for again with spin–orbit coupling, so its gap with that may be too wide.", "In r²SCAN+rVV10, a gap as narrow as this crystal's is often half the real one, or less."]}, "run_times": {"this_property": ["r²SCAN single point, 2 runs (56 atoms): 27 s (36 k-points) and 28 s (24 k-points) on 16 vCPUs.", "r²SCAN single point with band energies, 3 runs (56 atoms, 28 k-points): from 50 s (bands at 14 k-points) to 2.8 min (bands at 43 k-points) on 16 vCPUs (Intel Xeon), summing to 5.4 min.", "r²SCAN+SOC single point with band energies (56 atoms, 28 k-points, with a search for the band edges over many further k-points): 5.7 min on 16 vCPUs (Intel Xeon).", "Together these used 3.2 vCPU-hours."]}}